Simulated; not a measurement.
{"formula": "CaMg2Bi2", "space_group": "P-3m1", "property": "point defect", "of": {"defect": "Al on Mg's site"}, "method": {"name": "DD-RSH-CAM supercell at one k-point, with the atoms held where r²SCAN+rVV10 left them after a search in PBEsol, and corrected for its size", "program": "VASP 6.6.1, with our DFT code for the band gap and the permittivities, and pydefect 0.10.1 for the correction", "known_error": "Seventeen donors' levels were 0.19 eV from measured ones on average, but the six deeper than 0.1 eV were 0.4 off and the worst 1.7."}, "notes": ["Charges from +1 to −1 were calculated, in a supercell of 50 atoms whose images lie 11.2 Å apart. There, at one mean-value k-point, away from Γ, VASP relaxed ten defect structures with PBEsol, and then, with r²SCAN+rVV10, the best at each charge that the defect held. A relaxation stops, often at its first step in the second functional, once it is predicted to gain under 4 meV more in the first or 8 meV in the second, and that gain is counted. One that runs out of steps may have up to 50 meV left. The size correction (after Kumagai and Oba) uses a static permittivity of 16.1 to 18.0 by axis.", "The remaining notes are on the crystal's structure and ground state.", "The ground state's two gaps alone don't show whether spin–orbit coupling has inverted the bands.", "Without spin–orbit coupling, the gap in r²SCAN+rVV10 of a compound of Pb, Bi or Po can be far wider than the real one, as it is in PbTe and Bi₂Te₃.", "With spin–orbit coupling a gap in r²SCAN+rVV10 is usually too narrow, unless the bands are inverted, so it needn't be nearer the real one than the gap without."], "caution": "Some of these results are doubtful; see the notes after them.", "values": {"host_band_gap_eV": 1.2, "stable_charges": [1, -1], "further_charges_may_be_stable": true, "transition_levels": [{"charges": "+1/-1", "above_valence_band_eV": 0.93, "below_conduction_band_eV": 0.27}]}, "structure": {"cell": {"a": 4.735, "c": 7.652}, "sites": [["Ca", "1a", 0, 0, 0], ["Mg", "2d", "1/3", "2/3", 0.3715], ["Bi", "2d", "1/3", "2/3", 0.7591]], "relaxed_in": "r²SCAN+rVV10", "starting_structure": "a measured one from the Crystallography Open Database"}, "ground_state": {"method": "r²SCAN+rVV10", "program": "our DFT code", "energy_above_hull_meV_per_atom": 0, "magnetic_order": "none"}, "notes_on_the_results": {"notes": ["VASP then ran DD-RSH-CAM on three of the defect's structures and on the perfect cell, with the atoms held. Those are the states that were stable in r²SCAN or might become so, and the hybrid hasn't tested any other charge. The valence-band top is the perfect cell's highest level, moved by r²SCAN's step from its k-point to the true top, and the gap of 1.2 eV is DD-RSH-CAM's by our DFT code. These values leave out spin–orbit coupling, which narrows the ground state's gap by 0.58 eV. DD-RSH-CAM's share of exact exchange falls from 100% at short range to 9% at long range, which is the inverse of the crystal's electronic permittivity, and is half way between at 0.4 Å.", "As the Fermi level rises through the gap, the defect's charge goes from +1 to −1. (+1/−1) lies 0.93 eV above the valence-band top and 0.27 eV below the conduction-band bottom. It takes more than one electron at once, but there the charge 0 lies 0.02 eV higher, so near that a negative U isn't shown.", "Counting from the valence-band top, the study from r²SCAN+rVV10's energies, in HSE06's gap of 1.1 eV, has (+1/0) at 0.91 eV; (0/−1) at 0.94 eV. That puts (+1/0) 0.20 eV and (0/−1) 0.18 eV below HSE06's conduction-band bottom.", "At a charge of +1, it has 4 Bi at 2.81 to 2.84 Å and 3 Mg at 3.36 to 3.39 Å, where Mg had 4 Bi at 2.91 to 2.97 Å and 3 Mg at 3.37 Å. At a charge of −1, it has 5 Mg at 2.92 to 3.35 Å, 3 Bi at 3.03 to 3.10 Å and 1 Ca at 3.60 Å, where Mg had 4 Bi at 2.91 to 2.97 Å and 3 Mg at 3.37 Å (of which 1 Mg is now 4.92 Å away and 1 Bi is now 5.22 Å away), and lies 2.3 Å off the site.", "At a charge of −1 it has moved so far that it is really an interstitial beside a vacancy. Only the nearest neighbours are listed, so longer bonds may be left out."]}, "run_times": {"this_property": ["Our DFT code, r²SCAN DFPT permittivity and Born charges with their ground state (5 atoms, 196 k-points, further k-points of its own for the field's response): 2.6 min on 16 vCPUs (Intel Xeon).", "Our DFT code, RPA@r²SCAN dielectric matrix at one q-point with its ground state (5 atoms, 4 k-points, 1,334 empty bands, 150 eV screening cutoff): 9 s on 16 vCPUs (Intel Xeon).", "Our DFT code, DD-RSH-CAM single point (5 atoms, 144 k-points): 50 s on 16 vCPUs (Intel Xeon).", "Our DFT code, r²SCAN single point, 2 runs (5 atoms): 6 s (75 k-points) and 9 s (288 k-points) on 4 vCPUs (Intel Xeon).", "Our DFT code, r²SCAN single point with band energies, 3 runs (5 atoms): from 6 s (75 k-points, bands at 25 k-points) to 10 s (75 k-points, bands at 68 k-points) on 4 vCPUs, summing to 22 s.", "Our DFT code, HSE06 single point (5 atoms, 144 k-points): 21 s on 16 vCPUs (AMD EPYC).", "Our DFT code, r²SCAN DFPT Γ-point phonons, permittivity and Born charges with their ground state (5 atoms, 196 k-points, further k-points of its own for the field's response): 39 s on 16 vCPUs (AMD EPYC).", "pydefect, finite-size charge corrections, 11 runs: 2 to 4 s each on 4 vCPUs, summing to 30 s.", "Its runs, timed or not, include those on the perfect crystal, and the semilocal search for the defect's structures."]}}